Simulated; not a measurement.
{"material": "amorphous InGaZnO₄", "defect": "interstitial H", "method": "These results are calculated by density functional theory, in the hybrid HSE06 unless a key names another functional. The film is modelled by 6 periodic cells, with no surface, which were chosen from 8 for a low energy and a wide gap. First the learned potential PET-MAD-S 1.6 quenched them from the melt at about 60 K/ps, with springs to keep hot anions from pairing. r²SCAN then aged each by keeping whichever of over 100 local disturbances lowered it, and r²SCAN+rVV10 relaxed it to zero stress. Plain r²SCAN then relaxed its atoms once more. Each site is a random hollow of a cell. The film only relaxes about the defect, and isn't melted or annealed with it, so an impurity that was there during growth may be bonded otherwise. The search can move the defect by a bond or more, and to another place at each charge. Our plane-wave PAW DFT code relaxed each charge at fixed volume and spin, first in r²SCAN (500 eV) from distorted starts and from the neighbouring charges' structures, and then in HSE06 (450 eV) from the best of those, at the k-point (¼, ¼, ¼), with Γ too for the band edges. Spin–orbit coupling and zero-point motion are left out. Charged cells have Kumagai and Oba's correction, and vertical levels that of Gake et al., both in our own code, with the film's dielectric constants from perturbation theory in r²SCAN, at Γ in one to three of its cells.", "known_error": "In our tests, mostly on vacancies, H and main-group guests in oxides and nitrides, a site's thermodynamic level in HSE06 moved by 0.05 eV in VASP at the same structures (root mean square), by 0.2 in a cell four times as large, and by 0.2 with 60% more starts, which moved a mean of six sites by 0.1. Most hardly moved, and a few by 1 eV or more. Those starts moved HSE06's vertical levels by 0.4 eV, and formation energies in both HSE06 and r²SCAN by 0.2, apart from two sites in Si₃N₄. Where we compared them, HSE06's gaps of such cells lay from about 1.5 eV under measured ones (SiO₂ and AlN) to about 1 over (Nb₂O₅), so whether a level near an edge is in a real film's gap isn't settled.", "check_against_measurements": "In HSE06, eleven vertical levels in amorphous oxides were 0.9 eV from measured absorption, photoemission and detrapping energies (root mean square), which misses our bar of 0.6, though an absorption also has the attraction that these leave out. The error in a change was 1.2 eV, against 2.1 for predicting none. HSE06's thermodynamic levels in two silicate glasses failed against redox potentials in melts: under 80% of pairs were in order, and changes were worse than predicting none. A melt compensates each charge and these cells don't, and the errors follow the defect's charge, by about 1 eV for each unit.", "definitions": "A level is the Fermi level at which two relaxed charges are equal in energy, whatever barrier lies between them. A vertical level keeps the atoms of its first charge, and has no attraction between electron and hole. Each method's edges are its own highest filled and lowest empty levels of the same cell with nothing added. They can be tail states, and they and the film's own traps can lie on the miscoordinated atoms that a fast quench leaves. U is the level at which a charge gains an electron less that at which it loses one. It is given only at sites where every carrier is on or beside the defect, so its mean needn't be the difference of the mean levels. A carrier counts as spread if under about half of it lies in a sphere of 15 atoms' volume. So small a cell can't hold a shallow, hydrogen-like state. A state with no unpaired electron is spin-restricted. Each method has its own state of each charge, which is the lowest that it found, except that one with a spread carrier has to be 0.7 eV lower to count, and one with a carrier trapped elsewhere 0.5 eV. Charges that weren't tried can be lower, as the film itself can trap further carriers. A bond is any contact within 0.45 Å of the covalent radii's sum that no third atom bridges at over 80°. Formation energies have the Fermi level at the method's own valence edge, and exchange atoms with H₂ molecules. They leave out what the glass itself gained, where undoing the defect shows a gain. An atom's spin or share is that in its Voronoi cell.", "charges_tried": ["+1", "0", "−1"], "site": "6 of 12", "place_angstrom": [9.39, 4.13, 3.95], "the_host_cells_atoms_by_number_of_bonds_in_r2scan": {"Ga": {"4": 10, "5": 4, "6": 1}, "In": {"5": 8, "6": 7}, "O": {"3": 29, "4": 31}, "Zn": {"3": 1, "4": 10, "5": 4}}, "structure_before_relaxing_made_from_the_r2scan_host": {"lattice_angstrom": [[10.852, 0.009, 0.116], [0.005, 11.096, 0.023], [0.115, 0.02, 10.898]], "positions_angstrom": {"Ga1": [1.98, 8.16, 0.97], "Ga2": [5.51, 4.21, 3.62], "Ga3": [10.78, 1.68, 2.45], "Ga4": [3.16, 4.22, 8.77], "Ga5": [2.85, 0.72, 4.8], "Ga6": [7.01, 8.14, 6.9], "Ga7": [9.15, 3.21, 10.74], "Ga8": [-0.01, 5.17, 2.72], "Ga9": [3.76, 7.09, 9.47], "Ga10": [5.55, 5.18, 7.57], "Ga11": [4.86, 7.73, 2.02], "Ga12": [4.9, 6.99, 5.09], "Ga13": [1.64, 10.48, 9.37], "Ga14": [3.97, 1.52, 7.95], "Ga15": [0.06, 2.41, 5.04], "In16": [0.74, 5.44, 10.12], "In17": [9.33, 0.13, 10.84], "In18": [3.83, 9.48, 6.91], "In19": [6.89, 8.58, 10.39], "In20": [1.81, 6.89, 6.87], "In21": [9.7, 8.4, 8.48], "In22": [9.42, 7.43, 0.89], "In23": [0.25, 2.29, 8.01], "In24": [10.63, 9.72, 3.07], "In25": [7.03, 9.74, 2.78], "In26": [8.84, 0.07, 5.67], "In27": [7.78, 1.88, 2.81], "In28": [2.65, 11.22, 1.82], "In29": [6.36, 1.34, 10.68], "In30": [6.59, 5.05, 0.94], "O31": [7.24, 0.03, 4.24], "O32": [2.4, 2.44, 8.46], "O33": [6.36, 2.83, 1.26], "O34": [9.89, 6.07, 4.13], "O35": [5.69, 9.21, 1.35], "O36": [6.45, 10.56, 9.72], "O37": [4.61, 5.48, 9.2], "O38": [4.25, 0.77, 0.54], "O39": [7.52, 0.29, 1.38], "O40": [4.84, 8.38, 10.06], "O41": [3.23, 7.75, 5.34], "O42": [2.32, 6.85, 10.66], "O43": [8.4, 1.73, 9.76], "O44": [2.53, 4.11, 10.57], "O45": [-0.14, 0.96, 6.41], "O46": [4.26, 1.05, 6.19], "O47": [8.71, 8.5, 2.8], "O48": [10.74, 3.49, 9.83], "O49": [7.59, 7.55, 8.59], "O50": [2.96, 8.03, 8.11], "O51": [9.97, 6.67, 9.68], "O52": [7.92, 4.44, 10.33], "O53": [2.38, 10.36, 5.8], "O54": [7.41, 1.24, 6.77], "O55": [4.79, 6.08, 1.21], "O56": [9.07, 9.21, 10.45], "O57": [1.63, 5.49, 5.31], "O58": [1.62, 2.02, 1.53], "O59": [10.26, 9.62, 5.09], "O60": [10.41, 0.04, 1.59], "O61": [4.02, 0.57, 3.37], "O62": [1.85, 5.41, 2.53], "O63": [0.33, 8.14, 1.71], "O64": [2.05, 2.44, 4.96], "O65": [2.31, 9.88, 11.06], "O66": [9.35, 2.55, 1.52], "O67": [4.03, 3.65, 2.54], "O68": [5.84, 9.59, 6.77], "O69": [3.09, 8.12, 2.42], "O70": [3.36, 10.88, 8.65], "O71": [6.24, 2.58, 4.07], "O72": [5.53, 6.85, 6.8], "O73": [7.85, 7.39, 5.49], "O74": [10.42, 3.55, 6.54], "O75": [10.58, 7.14, 6.85], "O76": [5.79, 7.75, 3.66], "O77": [4.19, 3.95, 7.16], "O78": [1.3, 11.23, 3.43], "O79": [8.48, 9.68, 7.24], "O80": [10.24, 5.44, 1.14], "O81": [9.61, 1.44, 4.08], "O82": [7.25, 4.56, 7.67], "O83": [7.41, 6.98, 0.69], "O84": [0.5, 0.83, 9.68], "O85": [4.46, 5.23, 4.71], "O86": [0.61, 9.52, 8.22], "O87": [7.01, 5.08, 3.0], "O88": [1.76, 5.32, 8.25], "O89": [5.48, 2.07, 8.86], "O90": [0.21, 3.41, 3.37], "Zn91": [6.93, 10.81, 7.91], "Zn92": [4.45, 10.25, 10.31], "Zn93": [3.23, 5.01, 1.14], "Zn94": [7.74, 6.73, 3.68], "Zn95": [10.51, 5.32, 5.87], "Zn96": [1.59, 2.38, 10.54], "Zn97": [7.19, 2.69, 8.01], "Zn98": [9.67, 7.8, 5.23], "Zn99": [2.2, 3.36, 3.05], "Zn100": [2.99, 4.13, 5.66], "Zn101": [5.96, 1.13, 5.34], "Zn102": [0.63, 10.22, 6.4], "Zn103": [4.82, 1.91, 2.2], "Zn104": [8.26, 5.74, 8.96], "Zn105": [2.43, 6.71, 3.83], "H106": [9.39, 4.13, 3.95]}}, "gap_in_hse06_ev": 2.77, "gap_in_r2scan_ev": 1.54, "levels": [{"charges": "+1/0", "above_valence_edge_in_hse06_ev": null, "below_conduction_edge_in_hse06_ev": null, "notes_on_hse06": ["Here there is no value, as a carrier is spread over the cell at charge 0."]}, {"charges": "0/−1", "above_valence_edge_in_hse06_ev": null, "below_conduction_edge_in_hse06_ev": null, "notes_on_hse06": ["Here there is no value, as a carrier is spread over the cell at charge 0."]}, {"charges": "+1/−1", "above_valence_edge_in_hse06_ev": 3.6, "below_conduction_edge_in_hse06_ev": -0.83, "notes_on_hse06": ["Here it lies above the conduction edge, so charge −1 is at best metastable."]}], "vertical_levels": [{"from_charge": "−1", "to_charge": "0", "above_valence_edge_in_hse06_ev": 0.2, "below_conduction_edge_in_hse06_ev": 2.57}], "states_in_hse06": [{"charge": "+1", "unpaired_electrons": 0, "carriers": "on or beside the defect", "lowest_of_the_charges_tried_at_fermi_levels": "throughout the gap", "formation_energy_in_hse06_ev": -3.21, "formation_energy_in_r2scan_ev": -2.25, "correction_included_in_hse06_ev": 0.18, "bonds_of_the_added_H": "O at 0.97 Å", "unpaired_electrons_tried_in_either_method": [0], "starts": {"HSE06": 1, "r²SCAN": 20}, "largest_force_ev_per_angstrom": 0.007, "relaxed_positions_of_atoms_that_moved_over_0.15_angstrom": {"O73": [7.86, 7.18, 5.61], "Zn94": [7.69, 6.81, 3.46], "H106": [7.85, 6.27, 5.96]}}, {"charge": "0", "unpaired_electrons": 1, "carriers": "some spread over the cell", "bonds_of_the_added_H": "O at 0.97 Å", "atoms_with_most_spin": [{"atom": "In23", "spin": 0.03, "from_the_added_atom_angstrom": 5.6, "bonds": "O at 2.12, O at 2.12, O at 2.12, O at 2.21, O at 2.23 Å"}], "other_minima": [{"uncorrected_energy_over_this_in_hse06_ev": 0.51, "unpaired_electrons": 1}], "unpaired_electrons_tried_in_either_method": [1], "starts": {"HSE06": 3, "r²SCAN": 26}, "largest_force_ev_per_angstrom": 0.022, "relaxed_positions_of_atoms_that_moved_over_0.15_angstrom": {"O73": [7.86, 7.16, 5.61], "Zn94": [7.69, 6.81, 3.46], "H106": [7.87, 6.26, 5.96]}}, {"charge": "−1", "unpaired_electrons": 0, "formation_energy_in_hse06_ev": 3.99, "correction_included_in_hse06_ev": 0.12, "bonds_of_the_added_H": "Ga at 1.88, In at 1.89 Å", "other_minima": [{"uncorrected_energy_over_this_in_hse06_ev": -0.53, "unpaired_electrons": 0, "carriers": "some spread over the cell"}], "unpaired_electrons_tried_in_either_method": [0], "starts": {"HSE06": 2, "r²SCAN": 15}, "largest_force_ev_per_angstrom": 0.016, "relaxed_positions_of_atoms_that_moved_over_0.15_angstrom": {"Ga1": [1.92, 8.33, 0.84], "Ga3": [10.94, 1.38, 2.44], "Ga6": [6.87, 8.03, 6.85], "Ga8": [-0.31, 4.82, 2.69], "Ga11": [4.76, 7.93, 2.04], "Ga12": [4.48, 6.84, 5.06], "Ga14": [4.02, 1.73, 7.95], "Ga15": [0.07, 2.26, 5.01], "In18": [3.9, 9.67, 7.09], "In24": [10.73, 9.55, 3.11], "In25": [7.25, 10.0, 2.69], "In27": [8.05, 2.37, 2.73], "In28": [2.85, 11.01, 1.9], "In30": [6.47, 5.15, 0.91], "O31": [7.18, -0.26, 4.47], "O33": [6.41, 2.99, 1.24], "O34": [10.41, 6.07, 4.22], "O35": [5.93, 9.18, 1.42], "O38": [4.41, 0.73, 0.65], "O39": [7.56, 0.57, 1.46], "O41": [2.77, 7.47, 5.11], "O48": [10.76, 3.57, 9.71], "O50": [3.08, 8.01, 7.99], "O53": [2.51, 10.25, 5.75], "O55": [4.68, 6.27, 1.21], "O57": [1.6, 5.15, 5.69], "O58": [1.74, 1.79, 1.45], "O59": [10.29, 9.47, 5.08], "O60": [10.31, -0.19, 1.65], "O62": [1.67, 5.19, 2.49], "O65": [2.2, 10.01, 10.93], "O66": [9.65, 2.31, 1.21], "O69": [3.13, 8.8, 2.13], "O70": [3.33, 11.03, 8.65], "O72": [5.37, 6.81, 6.7], "O74": [10.27, 3.38, 6.48], "O76": [5.41, 7.72, 3.77], "O77": [4.17, 3.83, 7.33], "O83": [7.41, 6.94, 0.45], "O85": [4.49, 4.99, 4.92], "O87": [6.79, 5.28, 2.98], "O88": [1.8, 5.46, 8.42], "O90": [0.31, 3.12, 3.31], "Zn92": [4.45, 10.39, 10.24], "Zn94": [7.31, 7.02, 3.65], "Zn95": [10.49, 5.19, 6.05], "Zn98": [9.64, 7.65, 5.24], "Zn99": [2.24, 3.21, 2.94], "Zn100": [3.02, 3.9, 5.75], "Zn102": [0.71, 10.13, 6.31], "Zn103": [4.95, 1.91, 2.27], "Zn104": [8.19, 5.84, 9.08], "Zn105": [1.69, 6.26, 4.04], "H106": [8.88, 4.02, 3.12]}}]}